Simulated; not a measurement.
{"what": "Modifying a surface, as before an etch: added HBr, on bare rutile GeO₂(110)", "coverage": "1 HBr molecule in the cell, which is 0.9 per nm², or 1/6 for each (1×1) cell of the unreconstructed face", "series": "The coverage changes, through 1, 2, 3, 4, 6 and 9 in the cell.", "method": "Plane-wave PAW DFT in our DFT code, with a smooth cutoff centred on 570 eV, a Γ-centred 2×2 mesh, a dipole correction, and Gaussian smearing of 0.02 eV, extrapolated to zero. Slabs and gases were relaxed in r²SCAN+rVV10. RPBE, rev-vdW-DF2 and HSE06 are single points on the r²SCAN+rVV10 structures and lattice, and of those only rev-vdW-DF2 has dispersion. The cell keeps the untreated lattice, so a modified layer can be strained. Energies have no zero-point, thermal or spin–orbit terms, and none is a barrier. Each slab's energy had a search for lower electronic states, spin-polarised ones included (a lighter one in HSE06). Each gas is the lowest of a few shapes, in each functional's own lowest spin, which needn't be the measured ground state.", "starting_surface": "Ge₄₈O₉₆, over 107.1 Å². The slab was cut from the bulk crystal, with 4 trilayers, of which the lowest 2 are held. Its back is bare and relaxed. Binding on this face changes with the number of layers. On the bare slab, split water is bound about 0.1 eV (7%) more weakly than with five or six.", "search": "Basin hopping with short anneals, on the learned potentials PET-MAD-XS and PET-MAD-S (1.6), which have no spin, tried 3,972 structures, with the added atoms on the surface, in its bonds and beneath it. The lowest structures with other added elements were also tried here, first on a learned potential. The surface's own atoms could move, but none was added or lost. A structure didn't count if a molecule had come off (but for a hydride that hydrogen bonds hold), if two like added atoms had bonded, if one lay among the held atoms, or if it stood over 6 Å above the starting top. DFT calculated 2 of them and relaxed 2, with PET-MAD-S choosing the optimiser's steps. The lowest in this cell needn't be the real surface's form, nor one that it can reach.", "known_errors": "This surface's values haven't been checked against measurements. On elemental metals, r²SCAN+rVV10 overbound 14 measured adatoms by a mean 12% of their bonds (0.41 eV), and RPBE erred by 5%. Against nine measured enthalpies of reactions among main-group gases, the bare electronic energies were off by a mean 2% (0.16 eV) in r²SCAN+rVV10, 8% in RPBE, 5% in rev-vdW-DF2 and 2% in HSE06. Against four of tungsten's fluorides, which also lack spin–orbit coupling, r²SCAN+rVV10 overbound by a mean 7% (0.9 eV). Removal energies haven't been checked against measurements, and aren't etch rates. They can jump by several eV between coverages, with how well the hole heals. Of about 1,600 whose remaining atoms another calculation also reached, a fifth were over 10% lower with the rest in its lowest known form. RPBE's removal energies can be far below the others'. In one test each on Si, TiN and HfO₂, relaxing the slabs in RPBE at its own volume raised them by 1, 5 and 19% (up to 0.65 eV), which closed under a fifth of that difference. A second search, twice as hard and from another seed, ended over 0.05 eV a cell above or below the first in 3 of 78 plain overlayers, and in 33 of 76 rebuilt layers. Those 33 differed by a median 3% of the mean reaction energy (0.04 eV), and four by over 10%. On the same structures and one k-point, VASP differed from our DFT code by a mean 0.7% in both 173 reaction energies (0.01 eV) and 100 removal energies (0.03 eV).", "lowest_structure_in_r²SCAN+rVV10": "The added atoms lie on the surface, and break none of its back bonds. Still whole: 0 of the 1 HBr.", "reaction_energies_eV (negative is downhill)": [{"reaction": "HBr(g) → HBr(surface, split or whole)", "mean_from_the_starting_surface": {"r²SCAN+rVV10": -1.91, "RPBE": -0.98, "rev-vdW-DF2": -1.65, "HSE06": -1.55}, "methods_on_its_sign": "they agree"}], "the_modified_layer": {"about": "All in r²SCAN+rVV10, as means over each group. For the surface's own atoms, two numbers are the values before and after the modification. Bonds are judged by distance. A back bond joins two of the starting surface's atoms, other than H and terminal groups, and counts as broken once it's 25% longer or another atom has gone into it. ICOHP (more negative for a stronger covalent bond, and not a bond energy) and the bond order ICOBI come from our DFT code's own, still provisional projection, and compare only between bonds of the same elements. Bader's charges are left out where their basins are in doubt. Löwdin's depend on the projection, and show only trends.", "added_atoms": [{"atoms": "1 Br, bonded to 1 Ge", "height_over_those_Å": 2.4, "Bader_charge_e": -0.48, "Löwdin_charge_e": -0.22, "Br–Ge": {"length_Å": 2.401, "ICOHP_eV": -5.09, "ICOBI": 0.72}}, {"atoms": "1 H, bonded to 1 O", "height_over_those_Å": 0.66, "Bader_charge_e": 0.62, "Löwdin_charge_e": 0.4, "H–O": {"length_Å": 0.986, "ICOHP_eV": -8.74, "ICOBI": 0.71}}], "lowest_and_highest_added_atom_over_the_starting_top_Å": [0.66, 1.23], "mean_distance_to_the_nearest_like_added_atom_Å": {"H": 10.62, "Br": 10.62}, "the_surface's_atoms": [{"atoms": "1 Ge, bonded to 1 Br of the added atoms", "rise_Å": 0.29, "Bader_charge_e": [2.52, 2.4], "change_of_Löwdin_charge_e": -0.2, "back_bonds_an_atom": {"before": 5.0, "kept": 5.0}, "kept_back_bonds": {"to": "O", "length_Å": [1.852, 1.92], "ICOHP_eV": [-6.25, -5.23], "ICOBI": [0.613, 0.501]}}, {"atoms": "1 O, bonded to 1 H of the added atoms", "rise_Å": 0.0, "Bader_charge_e": [-1.23, -1.25], "change_of_Löwdin_charge_e": 0.09, "back_bonds_an_atom": {"before": 2.0, "kept": 2.0}, "kept_back_bonds": {"to": "Ge", "length_Å": [1.787, 1.925], "ICOHP_eV": [-7.64, -5.22], "ICOBI": [0.73, 0.493]}}], "broken_back_bonds_in_the_cell": 0}, "levels_eV": {"about": "The edges are the highest filled and lowest empty levels on the mesh, from the vacuum over the top face. The whole slab's are often states of its untreated back, so the upper half's take only levels with a third or more of their weight above about the starting slab's middle, and can jump by 1 eV or more as a level crosses that share. They are a thin slab's, which may be surface states, and aren't the bulk's ionisation energy or electron affinity.", "edges": {"r²SCAN+rVV10": {"before": {"whole_slab": [-8.27, -5.98], "upper_half": [-8.28, -5.98]}, "after": {"whole_slab": [-7.96, -5.79], "upper_half": [-7.96, -5.79]}}, "HSE06": {"before": {"whole_slab": [-9.12, -5.65], "upper_half": [-9.13, -5.65]}, "after": {"whole_slab": [-8.52, -5.45], "upper_half": [-8.52, -5.45]}}}, "rise_of_the_vacuum_level_over_the_held_atoms'_potential": {"r²SCAN+rVV10": -0.13, "RPBE": -0.11, "rev-vdW-DF2": -0.15, "HSE06": -0.14}}, "other_structures": {"others_that_r²SCAN+rVV10_relaxed_to_within_0.01_to_0.2_eV_a_cell": 0}, "structure": {"about": "Relaxed in r²SCAN+rVV10, in Cartesian Å, and without its 102 deepest atoms.", "cell": [[10.619, 0.0, 0.0], [3.333, 10.083, 0.0], [0.0, 0.0, 31.0]], "added": ["Br 6.55 0.72 15.15", "H 11.20 8.99 14.59"], "others": ["O 2.33 1.69 13.94", "O 6.96 5.04 13.94", "O 11.62 8.40 13.93", "O 4.67 3.34 13.91", "O 13.95 10.07 13.90", "O 9.31 6.72 13.90", "Ge 1.18 0.85 12.87", "Ge 8.12 5.86 12.87", "Ge 3.50 2.50 12.85", "Ge 5.83 4.18 12.85", "O 2.33 4.12 12.78", "O 4.66 5.80 12.78", "O 9.29 4.30 12.77", "O 5.63 9.33 12.77", "O 11.60 6.01 12.76", "O 3.29 7.67 12.76", "O 10.65 2.43 12.76", "O 6.99 7.46 12.76", "Ge 6.47 0.84 12.76", "Ge 10.39 7.53 12.74", "Ge 12.84 9.29 12.74", "O 4.58 0.91 12.70", "O 7.00 2.65 12.70", "O 9.31 9.08 12.65", "O 8.38 0.73 12.65", "Ge 11.12 4.21 12.46", "Ge 5.15 7.56 12.46", "Ge 2.83 5.88 12.46", "Ge 8.81 2.52 12.44", "Ge 7.47 9.23 12.44", "O 11.65 8.37 11.52", "O 2.31 1.69 11.49", "O 6.97 5.06 11.49", "O 4.63 3.38 11.49", "O 3.37 10.07 11.45", "O 9.29 6.68 11.45", "O 6.47 0.84 10.75", "O 2.83 5.88 10.67", "O 11.12 4.20 10.67", "O 5.15 7.56 10.67", "O 8.82 2.53 10.66", "O 7.46 9.23 10.66"]}, "run_times": ["r²SCAN+rVV10 relaxation of the starting surface in our DFT code, with other functionals' single points (144 atoms): 1,311 s on 16 vCPUs (Intel Xeon).", "r²SCAN+rVV10 relaxations of a gas in our DFT code, with other functionals' single points (2 atoms): 320 s on 8 vCPUs (AMD EPYC).", "relaxations with the treatment undone, on the learned potential PET-MAD-S (1.6): 30 s on 16 vCPUs (Intel Xeon 6975P-C).", "HSE06 single points in our DFT code, from r²SCAN+rVV10's states, 2 runs (144 to 146 atoms): 50 to 51 s each on one H100.", "basin hopping on the learned potentials PET-MAD-XS and PET-MAD-S (1.6), 2 runs (146 atoms): 1,350 to 1,502 s each on 16 vCPUs (AMD EPYC, Intel Xeon).", "r²SCAN+rVV10 relaxations of a coverage's candidates in our DFT code, with other functionals' single points (146 atoms): 685 s on 16 vCPUs (AMD EPYC).", "relaxations with a learned potential, and not DFT (146 atoms): 1 s on one shared H100.", "a look for atoms to remove, on the learned potential PET-MAD-S (1.6): 1 s on 16 vCPUs (Intel Xeon 6975P-C)."]}